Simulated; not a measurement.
{"formula": "Fe3V2P6O24Te", "space_group": "P1", "property": "altermagnetism and spin splitting", "method": {"name": "r²SCAN+U (U = 2.5 eV on Fe and 1 eV on V)", "program": "dft", "known_error": "Its classing of a given order agreed with a second analysis for all 137 antiferromagnets in our tests, so it is as sure as the calculated order and structure."}, "notes": ["These values belong to the calculated collinear order, which may well not be the real one, and another order would have others.", "The values leave out spin–orbit coupling.", "The remaining notes are on the crystal's structure and ground state.", "In our tests on oxides, the gap in r²SCAN with a U missed measured ones by 0.5 eV on average, and was about as often too wide as too narrow.", "r²SCAN+U can choose the wrong magnetic order, or give one to a crystal that really has none.", "With a U, an order of the d orbitals can distort a crystal far more than it really does."], "caution": "The crystal's structure or ground state is in some doubt; see the notes after the results.", "structure": {"cell": {"a": 8.344, "b": 8.354, "c": 8.39, "alpha": 62.43, "beta": 62.47, "gamma": 62.59}, "sites": [["Fe", "1a", 0, 0, 0], ["Fe", "1a", 0.2081, 0.2082, 0.2054], ["Fe", "1a", 0.507, 0.5088, 0.5078], ["V", "1a", 0.3565, 0.3575, 0.3556], ["V", "1a", 0.857, 0.8583, 0.8544], ["P", "1a", 0.1086, 0.8036, 0.3995], ["P", "1a", 0.3005, 0.6074, 0.9238], ["P", "1a", 0.3994, 0.1102, 0.8009], ["P", "1a", 0.6066, 0.9247, 0.2982], ["P", "1a", 0.802, 0.4001, 0.1076], ["P", "1a", 0.9243, 0.3019, 0.6054], ["O", "1a", 0.0475, 0.8367, 0.2403], ["O", "1a", 0.1059, 0.7604, 0.917], ["O", "1a", 0.1208, 0.2773, 0.4489], ["O", "1a", 0.1682, 0.9646, 0.3663], ["O", "1a", 0.241, 0.0476, 0.8321], ["O", "1a", 0.2638, 0.6071, 0.4276], ["O", "1a", 0.2743, 0.4491, 0.1172], ["O", "1a", 0.364, 0.1695, 0.9619], ["O", "1a", 0.3824, 0.5359, 0.7568], ["O", "1a", 0.427, 0.2669, 0.6057], ["O", "1a", 0.435, 0.6833, 0.9253], ["O", "1a", 0.45, 0.1198, 0.2717], ["O", "1a", 0.5336, 0.7587, 0.375], ["O", "1a", 0.6005, 0.9448, 0.7879], ["O", "1a", 0.6045, 0.4263, 0.2631], ["O", "1a", 0.6814, 0.9228, 0.4347], ["O", "1a", 0.7597, 0.3812, 0.5305], ["O", "1a", 0.7614, 0.9183, 0.1047], ["O", "1a", 0.7897, 0.6016, 0.9427], ["O", "1a", 0.8351, 0.242, 0.0446], ["O", "1a", 0.9179, 0.1064, 0.7575], ["O", "1a", 0.922, 0.4368, 0.6823], ["O", "1a", 0.9419, 0.7911, 0.5993], ["O", "1a", 0.9619, 0.3647, 0.1694], ["Te", "1a", 0.7017, 0.7045, 0.7027]], "relaxed_in": "r²SCAN+U (U = 2.5 eV on Fe and 1 eV on V)", "starting_structure": "a calculated one from the Materials Project"}, "values": {"is_altermagnet": false, "largest_spin_moment_within_a_sphere_μB": 4.01}, "ground_state": {"method": "r²SCAN+U", "program": "dft", "energy_above_hull_meV_per_atom": 77, "magnetic_order": "antiferromagnetic", "kind_of_order_is_decided_in_this_method": false}, "notes_on_the_results": {"notes": ["In the calculated order, spins are opposed in all of the Fe1–V2 pairs at 2.88 Å and in all of the Fe2–V1 pairs at 3.00 Å. An element's sites are numbered as they come in the structure. The real crystal's pattern can be another.", "It isn't an altermagnet, since a translation takes one spin's atoms to the other's, which makes the two spins' bands the same at every k-point. None of the orders that were searched is one.", "The remaining notes are on the crystal's structure and ground state.", "The crystal's structure is within 0.1 Å of space group R3.", "The crystal's relaxation began in space group R3 with 36 atoms in the primitive cell, and didn't keep that symmetry.", "The magnetic order is undecided, since the lowest states are too close to rank with confidence.", "The ground state's band edges weren't searched for again with spin–orbit coupling, so its gap with that may be too wide."]}}